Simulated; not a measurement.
{"formula": "Ba2Au6ZnSi", "space_group": "Fm-3m", "property": "Mössbauer parameters", "of": {"nucleus": "197Au"}, "method": {"name": "r²SCAN", "program": "dft", "known_error": "Those of linear gold(I) were 11 to 38% too small, and those of square-planar gold(III) up to 1.9 mm/s off, most of all where the measured one is near zero."}, "notes": ["Spin–orbit coupling is left out, which can move the gradients at and beside Au. In our tests it moved some heavy elements' by next to nothing, and Bi's in Bi₂Se₃ by over half.", "The line was fitted to shifts from −1.47 to +2.45 mm/s, so one outside that range may be further off."], "structure": {"cell": {"a": 9.924}, "sites": [["Ba", "8c", 0.25, 0.25, 0.25], ["Au", "24e", 0.2537, 0, 0], ["Zn", "4a", 0, 0, 0], ["Si", "4b", 0.5, 0.5, 0.5]], "relaxed_in": "r²SCAN", "starting_structure": "a calculated one from the Alexandria database"}, "values": {"sites": {"Au": {"isomer_shift_mm_per_s": null, "quadrupole_splitting_mm_per_s": -3.34, "Vzz_1e21_V_per_m2": -31.5, "asymmetry": 0, "Vzz_axis": "along ⟨100⟩ (along its bonds to Si and Zn)"}}}, "ground_state": {"method": "r²SCAN", "program": "dft", "energy_above_hull_meV_per_atom": 106, "magnetic_order": "none"}, "notes_on_the_results": {"notes": ["The parameters are for atoms at rest. Velocities are for the γ ray of 77.3 keV. The splitting has the sign of eQVzz, for the ground level's tabulated quadrupole moment Q of +547 mb (Stone, IAEA, INDC(NDS)-0833, 2021).", "At Au the isomer shift comes out as +5.50 mm/s.", "By Löwdin's projections in the DFT code, Au's d orbitals hold 9.73 electrons, and dxy + dx²−y² − (dxz + dyz)/2 − dz² is +0.08, with z along the axis of Vzz. These counts move charge from anions to cations, so they compare only between sites with like neighbours, and to about 0.03 electron. A positive imbalance makes Vzz more positive, but uneven p orbitals, which aren't counted, often outweigh it.", "The isomer shift is against a source in Pt, from the density at the nucleus by a straight line that is fitted to the measured shifts of 12 sites. It misses those by nearly a fifth of their range, so the shift isn't given as a value."]}, "run_times": {"this_property": ["r²SCAN single point with electric field gradients (10 atoms, 12×12×12 k-mesh): 33 s on 4 vCPUs (Intel Xeon).", "r²SCAN single point with electric field gradients on a coarser k-mesh as a check (10 atoms, 9×9×9 k-mesh): 30 s on 4 vCPUs (Intel Xeon).", "r²SCAN single point (10 atoms, 7×7×7 k-mesh): 18 s on 4 vCPUs (Intel Xeon).", "Together these used 5.4 vCPU-minutes."]}}